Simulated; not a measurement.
{"formula": "OsC6N4H8Cl4", "space_group": "P-1", "property": "electric field gradients and quadrupole couplings", "method": {"name": "r²SCAN+rVV10", "program": "dft", "known_error": "These runs use the DFT code's usual PAW data, as the ground state did."}, "notes": ["The gradients are for atoms at rest. Vzz is the tensor's principal value of largest size. A coupling is the size of eQVzz/h, for the isotope's tabulated quadrupole moment Q (Stone, IAEA, INDC(NDS)-0833, 2021). A site's number counts its element's sites in the structure's order.", "Spin–orbit coupling is left out, which can move the gradients at and beside Os. In our tests it moved some heavy elements' by next to nothing, and Bi's in Bi₂Se₃ by over half.", "We haven't compared a gradient at Os with measurement, so the known error doesn't cover it.", "The gradients are those of the magnetic state, whose order, uneven filling of the orbitals or slight distortion can give a site a gradient or an asymmetry that the structure's symmetry forbids. Where it makes a site's atoms differ, the largest is given. An NQR line leaves out the hyperfine field of that order, which would split it.", "Our tests had no ²H, and no ¹⁴N in a molecule. Where water or a CH₃, NH₃ or NH₄ group turns, a measured coupling is an average, and can be far smaller.", "The gradient at Os depends on how its open d shell is filled, which spin–orbit coupling, left out here, can change. In our tests on four salts of Fe with nearly degenerate d orbitals, the splittings were mostly 1.6 to 3 times too large.", "The remaining notes are on the crystal's structure and ground state.", "Without a U, the gap in r²SCAN+rVV10 of a compound with moments on an open d shell can be several times too narrow.", "With spin–orbit coupling a gap in r²SCAN+rVV10 is usually too narrow, so it needn't be nearer the real one than the gap without.", "The magnetic orders were compared without spin–orbit coupling, which is strong on Os, and can change which is lowest.", "r²SCAN+rVV10 can choose the wrong magnetic order, or give one to a crystal that really has none."], "caution": "Some of these results are doubtful; see the notes after them.", "values": {"sites": {"Os": {"Vzz_1e21_V_per_m2": 48.6, "asymmetry": 0.74, "Vzz_axis": "at 90° to its shortest bond (to N)", "isotope": "189Os", "quadrupole_coupling_size_MHz": 1010, "highest_NQR_line_MHz": 550}, "C1": {"Vzz_1e21_V_per_m2": -2.81, "asymmetry": 0.61}, "C2": {"Vzz_1e21_V_per_m2": -3.03, "asymmetry": 0.54}, "C3": {"Vzz_1e21_V_per_m2": 2.05, "asymmetry": 0.55}, "N1": {"Vzz_1e21_V_per_m2": 7.06, "asymmetry": 0.04, "isotope": "14N", "quadrupole_coupling_size_MHz": 3.49, "highest_NQR_line_MHz": 2.65}, "N2": {"Vzz_1e21_V_per_m2": 6.23, "asymmetry": 0.96, "isotope": "14N", "quadrupole_coupling_size_MHz": 3.08, "highest_NQR_line_MHz": 3.05}, "H1": {"Vzz_1e21_V_per_m2": 2.83, "asymmetry": 0.07, "isotope": "2H", "quadrupole_coupling_size_MHz": 0.196, "highest_NQR_line_MHz": 0.15}, "H2": {"Vzz_1e21_V_per_m2": 2.75, "asymmetry": 0.06, "isotope": "2H", "quadrupole_coupling_size_MHz": 0.19, "highest_NQR_line_MHz": 0.146}, "H3": {"Vzz_1e21_V_per_m2": 2.85, "asymmetry": 0.06, "isotope": "2H", "quadrupole_coupling_size_MHz": 0.197, "highest_NQR_line_MHz": 0.151}, "H4": {"Vzz_1e21_V_per_m2": 3.19, "asymmetry": 0.17, "isotope": "2H", "quadrupole_coupling_size_MHz": 0.221, "highest_NQR_line_MHz": 0.175}, "Cl1": {"Vzz_1e21_V_per_m2": 18.3, "asymmetry": 0.21, "isotope": "35Cl", "quadrupole_coupling_size_MHz": 36.1, "highest_NQR_line_MHz": 18.2}, "Cl2": {"Vzz_1e21_V_per_m2": 17.5, "asymmetry": 0.14, "isotope": "35Cl", "quadrupole_coupling_size_MHz": 34.6, "highest_NQR_line_MHz": 17.4}}}, "structure": {"cell": {"a": 6.47, "b": 7.015, "c": 7.412, "alpha": 114.78, "beta": 110.42, "gamma": 93.65}, "sites": [["Os", "1a", 0, 0, 0], ["C", "2i", 0.2844, 0.2962, 0.4914], ["C", "2i", 0.3707, 0.7518, 0.4605], ["C", "2i", 0.4957, 0.6421, 0.3501], ["N", "2i", 0.274, 0.1566, 0.2949], ["N", "2i", 0.4871, 0.1312, 0.3288], ["H", "2i", 0.1336, 0.3441, 0.5053], ["H", "2i", 0.194, 0.7563, 0.4028], ["H", "2i", 0.433, 0.5315, 0.1785], ["H", "2i", 0.4799, 0.9772, 0.7944], ["Cl", "2i", 0.1563, 0.7011, 0.9012], ["Cl", "2i", 0.1812, 0.1439, 0.8468]], "relaxed_in": "r²SCAN+rVV10", "starting_structure": "a measured one from the Crystallography Open Database"}, "ground_state": {"method": "r²SCAN+rVV10", "program": "dft", "energy_above_hull_meV_per_atom": 229, "magnetic_order": "antiferromagnetic"}, "notes_on_the_results": {"notes": ["By Löwdin's projections in the DFT code, Os's d orbitals hold 6.30 electrons, and dxy + dx²−y² − (dxz + dyz)/2 − dz² is +0.58, with z along the axis of Vzz. These counts move charge from anions to cations, so they compare only between sites with like neighbours, and to about 0.03 electron. A positive imbalance makes Vzz more positive, but uneven p orbitals, which aren't counted, often outweigh it.", "Where the asymmetry is near 1, Vzz's sign and axis say little."]}, "run_times": {"this_property": ["r²SCAN+rVV10 single point with electric field gradients (46 atoms, 90 k-points, spin-polarised): 58 s on 16 vCPUs (Intel Xeon).", "r²SCAN+rVV10 single point (46 atoms, 90 k-points, spin-polarised): 64 s on 16 vCPUs (AMD EPYC).", "Together these used 33 vCPU-minutes."]}}